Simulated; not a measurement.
{"formula": "La2PdPtSi4", "space_group": "Amm2", "property": "optical response and colour of a metal", "method": {"name": "r²SCAN", "program": "dft", "known_error": "In our tests on 21 metals, its reflectance near 633 nm missed the measured one by 4 percentage points in the median, but by 19 to 28 in copper, TiN and AuAl₂, and in an earlier test by 38 in VN."}, "notes": ["The spectrum is that of independent particles, without local fields or spin–orbit coupling. The free electrons' damping isn't calculated, but taken as 0.1 eV. The transitions between bands are smeared by 0.1 eV, and their lifetimes, which would smooth peaks and dips, are left out.", "A reflectance is a flat surface's at normal incidence, and the colour is that of its mirror reflection in daylight. They and ε are means over polarisations. The film is free-standing and has that mean ε, and the sunlight is AM1.5G. The sphere is far smaller than the wavelength, and a value for a range is a mean over photon energy.", "r²SCAN misplaces the f levels of La, so the transitions from or to them are unreliable.", "The lowest plasmon is taken as the first energy at which ε₁ rises through zero with an ε₂ under 2, or under 5 if that zero is sharp. The strongest peak of energy loss can lie far higher. Over 8 eV ε₁ often grazes zero, so the plasmon can be many eV wide, and another zero could have counted. Its energy hasn't been tested against measurement."], "structure": {"cell": {"a": 4.257, "b": 4.355, "c": 16.999}, "sites": [["La", "2a", 0, 0, 0], ["La", "2b", 0.5, 0, 0.2113], ["Pd", "2a", 0, 0, 0.7854], ["Pt", "2b", 0.5, 0, 0.4247], ["Si", "2a", 0, 0, 0.3545], ["Si", "2a", 0, 0, 0.6405], ["Si", "2b", 0.5, 0, 0.5682], ["Si", "2b", 0.5, 0, 0.856]], "relaxed_in": "r²SCAN", "starting_structure": "a calculated one from the Open Quantum Materials Database"}, "values": {"unscreened_plasma_energy_of_free_electrons_eV": 4.41, "least_unscreened_plasma_energy_over_polarisations_eV": 3.24, "polarisation_of_plasmon_and_onset": "along b", "lowest_plasmon_eV": 15.37, "interband_onset_eV": null, "reflectance_percent": {"450 nm": 45, "550 nm": 48, "633 nm": 52, "650 nm": 53}, "permittivity_at_633_nm": {"ε1": -0.33, "ε2": 16}, "interband_ε2": {"0.5 eV": 47, "0.75 eV": 34, "1 eV": 24, "1.25 eV": 18, "1.5 eV": 17, "2 eV": 16, "3 eV": 11, "5 eV": 7.8}, "plasmonic_quality_−ε1/ε2_at_633_nm": 0.02, "colour_CIELAB": {"L*": 75, "a*": 2, "b*": 4, "C*": 5}, "sunlight_absorbed_by_an_opaque_piece_percent": 45, "daylight_through_a_10_nm_film_percent": 30, "width_of_hyperbolic_range_eV": 0.0, "absorption_of_a_small_sphere_in_water_um2_per_um3": {"400 to 700 nm": 18, "700 to 1350 nm": 6.7}, "mean_interband_ε2_from_800_to_2500_nm": 26}, "ground_state": {"method": "r²SCAN", "program": "dft", "energy_above_hull_meV_per_atom": 11, "magnetic_order": "none"}, "notes_on_the_results": {"notes": ["The free electrons' plasma energy is 4.41 eV (4.9 along a, 4.9 along b and 3.2 along c). The plasmon is given for light polarised along b, where the crystal conducts best. That polarisation's ε₁ first rises through zero at 1.46 eV, but with an ε₂ of 15 that is too damped to count as a plasmon. The lowest zero that is sharp, or has little loss, is the plasmon at 15.37 eV.", "For light polarised along b, the ε₂ of the transitions between bands is already over 1 at 0.3 eV, the lowest energy that is looked at, so no onset is given. A clear window, in which it stays under 1 just above the plasmon, is looked for only where the plasmon lies under 5 eV.", "At 633 nm, by axis, ε is −5.6 + 14i along a, −0.33 + 16i along b and 5.0 + 18i along c. Depending on the polarisation, it reflects 58% along a, 51% along b and 49% along c, a contrast of 9 points.", "The absorption of a small sphere of it in water has no strong, clear peak between 0.5 and 5 eV, but rises to 56 μm² per μm³ by 5 eV. The sphere's plasmon needs ε₁ near −3.5 and a small ε₂.", "From 1.04 eV to 6.61 eV, ε₁ is negative for one polarisation and positive for another. But to count as hyperbolic it has to be larger in size than ε₂ in both, and no such range is 0.05 eV wide. Within that stretch it comes nearest at 1.68 eV, where ε is −7.4 + 18i along a, 1.5 + 17i along b and 6.9 + 18i along c."]}, "run_times": {"this_property": ["r²SCAN single point with independent-particle optics (8 atoms, 384 k-points, 192-point k-mesh for the optics, 118 bands, k·p interpolation between the k-points): 74 s on 4 vCPUs (AMD EPYC)."]}}